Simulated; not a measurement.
{"formula": "Rb3Li2UCl9", "space_group": "P-3m1", "property": "relaxed structure and formation energy", "method": {"name": "r²SCAN+U (U = 1 eV on uranium)", "program": "dft", "known_error": "On oxides and halides of Ce and uranium in our tests, it missed measured formation enthalpies by 0.04 eV per atom on average."}, "notes": ["A learned potential took the relaxation's first steps, and DFT finished it. No distortion of lower symmetry was looked for, except any that an order of spins or orbitals brings, so the crystal may be unstable against one.", "The values with spin–orbit coupling rest on a further run, with no atom moved and the spins started along c. All the others leave it out.", "The hull is built from a list of measured and predicted phases of these elements, in the same method. Most of those were relaxed by a learned potential and then loosely by DFT, which in a few left the potential's cell as it was.", "The energies of the metals with a U, and of O₂, F₂ and Cl₂, each have a shift that is fitted to measured formation enthalpies.", "A label such as Rb1 counts that element's sites, in the structure's order.", "The formation energy is relative to bcc Rb, bcc Li, uranium's fitted energy and Cl₂'s fitted energy.", "Our list of phases has no other structure of this formula, so none was compared.", "The moments on uranium are the spins alone, without the orbital moment, which opposes the spin and is usually as large or larger. The real moments on uranium, and their order, may be quite different, or they may vanish.", "Uranium has no stable isotope, so this crystal is radioactive.", "The formation energy isn't corrected for spin–orbit coupling.", "In our tests on UO₂, CeO₂ and CeF₃, the gap in r²SCAN+U was about 1 to 3 eV too narrow (against the measured gaps in Chen and Kaltsoyannis, J. Phys. Chem. C 126, 11426, 2022; Lukens et al., Chemical Science, 2023; and Itoh et al., Journal of Luminescence, 2009).", "With spin–orbit coupling a gap in r²SCAN+U is usually too narrow, so it needn't be nearer the real one than the gap without.", "r²SCAN+U can choose the wrong magnetic order, or give one to a crystal that really has none."], "caution": "Some of these results are doubtful; see the notes after them.", "structure": {"cell": {"a": 7.286, "c": 9.269}, "sites": [["Rb", "1a", 0, 0, 0], ["Rb", "2d", "1/3", "2/3", 0.2819], ["Li", "2d", "1/3", "2/3", 0.8881], ["U", "1b", 0, 0, 0.5], ["Cl", "3e", 0.5, 0, 0], ["Cl", "6i", 0.1679, 0.8321, 0.6668]], "relaxed_in": "r²SCAN+U (U = 1 eV on uranium)", "before_relaxation": {"source": "a calculated one from the Alexandria database", "space_group": "P-3m1", "cell": {"a": 7.403, "c": 9.437}, "sites": [["Rb", "1a", 0, 0, 0], ["Rb", "2d", "1/3", "2/3", 0.2816], ["Li", "2d", "1/3", "2/3", 0.8929], ["U", "1b", 0, 0, 0.5], ["Cl", "3e", 0.5, 0, 0], ["Cl", "6i", 0.1656, 0.8344, 0.6631]]}}, "values": {"formation_energy_eV_per_atom": -2.167, "energy_above_hull_meV_per_atom": 19, "band_gap_eV": 1.82, "gap_is_direct": false, "least_direct_gap_eV": 1.91, "density_g_per_cm3": 3.22, "volume_Å3_per_atom": 28.41, "magnetic_order": "ferromagnetic", "kind_of_order_is_decided_in_this_method": false, "net_moment_μB_per_formula_unit": 2.0, "band_gap_with_spin_orbit_eV": 1.53, "dimensions_of_bonding": 3, "is_polar": false, "nearest_neighbours_Å": {"Li–Cl": 2.35, "U–Cl": 2.62, "Rb–Cl": 3.35}, "neighbours": {"Rb1": "12 Cl (6 at 3.64 and 6 at 3.75 Å) [RbCl₁₂ cuboctahedron]", "Rb2": "9 Cl (3 at 3.35 and 6 at 3.67 Å) and 1 Li at 3.65 Å [3 more Cl at 4.13 Å]", "Li": "6 Cl (3 at 2.35 and 3 at 2.93 Å) [LiCl₆ octahedron, uneven bonds, angles 76 to 102°]", "U": "6 Cl at 2.62 Å [UCl₆ octahedron]", "Cl1": "2 Li at 2.35 Å (180° apart) and 4 Rb (2 at 3.35 and 2 at 3.64 Å)", "Cl2": "1 U at 2.62 Å, 1 Li at 2.93 Å and 3 Rb (2 at 3.67 and 1 at 3.75 Å)"}, "lowest_mixture_of_other_formulas": [{"formula": "Rb2UCl6", "space_group": "P-3m1", "share_of_atoms": 0.6, "formation_energy_eV_per_atom": -2.231, "structure_is_by_analogy": true}, {"formula": "RbLiCl2", "space_group": "Cmcm", "share_of_atoms": 0.267, "formation_energy_eV_per_atom": -2.145, "structure_is_from": "the Materials Project"}, {"formula": "LiCl", "space_group": "Fm-3m", "share_of_atoms": 0.133, "formation_energy_eV_per_atom": -2.059, "structure_is_from": "the Materials Project"}], "energy_above_that_mixture_meV_per_atom": 19}, "notes_on_the_results": {"notes": ["Another state ties with parallel spins, which are shown by convention.", "Through its 6 Cl, Li shares corners with 3 Li (Li–Cl–Li 180°) and 3 U. Through its 6 Cl, U shares corners with 6 Li. That count leaves out Rb.", "The magnetic order is undecided, since the lowest states are too close to rank with confidence. The spins lie 7.3 Å or more apart and hardly couple, so they would be paramagnetic at all but the lowest temperatures.", "The gap depends on the order: in r²SCAN+U and on the same k-points, another state, with opposed spins and no net moment, has a gap that is 0.07 eV wider.", "Occupations of the f shells' natural orbitals, out of 1 for each spin, with U = 1 eV on uranium: U, majority 1.00 × 2, 0.14 × 2, 0.07, 0.05 × 2 and minority 0.09 × 3, 0.04 × 2, 0.03, 0.00. These 5f orbitals are found without spin–orbit coupling, which would mix them, so the real states are combinations of them.", "The electrons with a U may settle in several states, and this is the lowest that a search found in this cell.", "The band gap is indirect, from Γ to M. Both edges of the gap belong to the majority spin. The least direct gap within one spin lies at M."]}, "run_times": {"relaxation_and_ground_state": ["The learned potential PET-OMat, first guess at the structure, which DFT may not use (15 atoms): 7 s on 4 vCPUs (Intel Xeon).", "r²SCAN+U single point, 7 runs (15 atoms): from 8 s (36 k-points, light settings) to 40 s (36 k-points, spin-polarised) on 4 vCPUs (Intel Xeon), summing to 3.2 min.", "r²SCAN+U single point, 3 runs (30 atoms, spin-polarised, light settings): from 14 s (18 k-points) to 36 s (24 k-points) on 16 vCPUs (Intel Xeon), summing to 72 s.", "r²SCAN+U search for the lowest filling of the orbitals, 2 runs (15 atoms, 9 k-points, spin-polarised, light settings): 11 to 12 s each on 4 vCPUs.", "r²SCAN+U relaxation, 4 runs (spin-polarised): from 36 s (15 atoms, 100 k-points, 2 steps) to 78 s (30 atoms, 72 k-points, 2 steps) on 16 vCPUs, summing to 3.8 min.", "r²SCAN+U single point with band energies, 2 runs (15 atoms, 144 k-points, spin-polarised): 13 s (bands at 24 k-points) and 29 s (bands at 8 k-points) on 16 vCPUs.", "r²SCAN+U single point with band energies (15 atoms, 18 k-points, bands at 11 k-points, spin-polarised): 43 s on 4 vCPUs (Intel Xeon).", "r²SCAN+U+SOC single point with band energies, 2 runs (15 atoms, 18 k-points): 30 s (bands at 11 k-points) and 2.0 min (with a search for the band edges over many further k-points) on 16 vCPUs (AMD EPYC).", "Together these used 2.5 vCPU-hours."]}}